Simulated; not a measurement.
{"formula": "MgGaAlTe4", "space_group": "I-4", "property": "effective masses", "method": {"name": "r²SCAN+rVV10 without spin–orbit coupling or phonons, as the bare bands' conductivity masses, averaged over each edge's carriers at 300 K", "program": "The DFT code and BoltzTraP2 26.3.1", "known_error": "In our tests against HSE06 with spin–orbit coupling, r²SCAN's mean masses were 8% off for the electrons of 12 semiconductors and 13% off for the holes of nine, which were mostly too light."}, "notes": ["A carrier's mass is the harmonic mean over directions.", "The distance to the next band is the least at one k-point, among the states within 0.1 eV of the edge.", "Spin–orbit coupling on its heavy atoms can change the masses markedly.", "Coordinates of k are in the reciprocal axes of the conventional cell.", "The remaining notes are on the crystal's structure and ground state.", "The gap in r²SCAN+rVV10 is typically 20 to 30% too narrow, by our tests.", "With spin–orbit coupling a gap in r²SCAN+rVV10 is usually too narrow, so it needn't be nearer the real one than the gap without."], "structure": {"cell": {"a": 6.183, "c": 11.766}, "sites": [["Mg", "2a", 0, 0, 0], ["Ga", "2c", 0, 0.5, 0.25], ["Al", "2b", 0, 0, 0.5], ["Te", "8g", 0.2291, 0.2472, 0.6358]], "relaxed_in": "r²SCAN+rVV10", "starting_structure": "a calculated one from the Open Quantum Materials Database"}, "values": {"electron_mass_mₑ": 0.51, "electron_masses_by_direction_mₑ": {"in the ab plane": 0.54, "along c": 0.45}, "electron_density_of_states_mass_mₑ": 0.48, "effective_density_of_conduction_states_at_300_K_per_cm3": 8.4e+18, "conduction_bottom_at": "zone-boundary point k = (0, 0, 1)", "distance_to_the_next_conduction_band_eV": 0.72, "hole_mass_mₑ": 0.85, "hole_masses_by_direction_mₑ": {"in the ab plane": 0.86, "along c": 0.83}, "hole_density_of_states_mass_mₑ": 2.4, "effective_density_of_valence_states_at_300_K_per_cm3": 9.5e+19, "valence_top_at": "Γ", "distance_to_the_next_valence_band_eV": 0.0}, "ground_state": {"method": "r²SCAN+rVV10", "program": "dft", "energy_above_hull_meV_per_atom": 2, "magnetic_order": "none"}, "run_times": {"this_property": ["r²SCAN+rVV10 single point with band energies (7 atoms, 4×4×4 k-mesh, bands at 39 k-points): 15 s on 4 vCPUs (AMD EPYC).", "r²SCAN+rVV10 single point with band energies, 5 runs (7 atoms, 4×4×4 k-mesh): from 11 s (bands at 267 k-points) to 20 s (bands at 320 k-points) on 16 vCPUs (AMD EPYC), summing to 78 s.", "BoltzTraP2, band interpolation and Boltzmann transport (7 atoms, 4 bands, 797 irreducible k-points): 31 s on 4 vCPUs (AMD EPYC).", "Together these used 24 vCPU-minutes."]}}